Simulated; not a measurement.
{"formula": "Ca2Sn", "space_group": "Pnma", "property": "effective masses", "method": {"name": "r²SCAN without spin–orbit coupling or phonons, as the bare bands' conductivity masses, averaged over each edge's carriers at 300 K", "program": "The DFT code and BoltzTraP2 26.3.1", "known_error": "In our tests against HSE06 with spin–orbit coupling, r²SCAN's mean masses were 8% off for the electrons of 12 semiconductors and 13% off for the holes of nine, which were mostly too light."}, "notes": ["A carrier's mass is the harmonic mean over directions.", "The distance to the next band is the least at one k-point, among the states within 0.1 eV of the edge.", "Spin–orbit coupling on its heavy atoms can change the masses markedly.", "The remaining notes are on the crystal's structure and ground state.", "The ground state's two gaps alone don't show whether spin–orbit coupling has inverted the bands."], "caution": "The crystal's structure or ground state is in some doubt; see the notes after the results.", "structure": {"cell": {"a": 7.926, "b": 5.067, "c": 9.532}, "sites": [["Ca", "4c", 0.0216, 0.25, 0.1839], ["Ca", "4c", 0.1574, 0.25, 0.5715], ["Sn", "4c", 0.2508, 0.25, 0.8921]], "relaxed_in": "r²SCAN", "starting_structure": "a calculated one from the Materials Project"}, "values": {"electron_mass_mₑ": 0.29, "electron_masses_by_direction_mₑ": {"along b": 0.14, "along c": 0.62, "along a": 0.66}, "electron_density_of_states_mass_mₑ": 0.42, "effective_density_of_conduction_states_at_300_K_per_cm3": 6.9e+18, "conduction_bottom_at": "Γ", "distance_to_the_next_conduction_band_eV": 0.0, "hole_mass_mₑ": 0.39, "hole_masses_by_direction_mₑ": {"along a": 0.17, "along c": 0.97, "along b": 1.5}, "hole_density_of_states_mass_mₑ": 0.59, "effective_density_of_valence_states_at_300_K_per_cm3": 1.1e+19, "valence_top_at": "Γ", "distance_to_the_next_valence_band_eV": 0.59}, "ground_state": {"method": "r²SCAN", "program": "dft", "energy_above_hull_meV_per_atom": 0, "magnetic_order": "none"}, "notes_on_the_results": {"notes": ["The remaining notes are on the crystal's structure and ground state.", "In r²SCAN, a gap as narrow as this crystal's is often half the real one, or less."]}, "run_times": {"this_property": ["r²SCAN single point with band energies (12 atoms, 60 k-points, bands at 36 k-points): 23 s on 4 vCPUs (AMD EPYC).", "r²SCAN single point with band energies, 5 runs (12 atoms, 60 k-points): from 12 s (bands at 253 k-points) to 17 s (bands at 320 k-points) on 16 vCPUs (AMD EPYC), summing to 75 s.", "BoltzTraP2, band interpolation and Boltzmann transport (12 atoms, 6 bands, 659 irreducible k-points): 14 s on 4 vCPUs (AMD EPYC).", "Together these used 22 vCPU-minutes."]}}